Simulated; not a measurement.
{"formula": "Y6AuTe5", "space_group": "C2/m", "property": "Mössbauer parameters", "of": {"nucleus": "197Au"}, "method": {"name": "r²SCAN+rVV10", "program": "dft", "known_error": "Those of linear gold(I) were 11 to 38% too small, and those of square-planar gold(III) up to 1.9 mm/s off, most of all where the measured one is near zero."}, "notes": ["Spin–orbit coupling is left out, which can move the gradients at and beside Au and Te. In our tests it moved some heavy elements' by next to nothing, and Bi's in Bi₂Se₃ by over half.", "The line was fitted to shifts from −1.47 to +2.45 mm/s, so one outside that range may be further off."], "structure": {"cell": {"a": 7.53, "b": 12.989, "c": 7.504, "beta": 109.32}, "sites": [["Y", "4i", 0.2275, 0, 0.7601], ["Y", "8j", 0.2305, 0.1543, 0.2313], ["Au", "2a", 0, 0, 0], ["Te", "2d", 0, 0.5, 0.5], ["Te", "4g", 0, 0.3356, 0], ["Te", "4h", 0, 0.1776, 0.5]], "relaxed_in": "r²SCAN+rVV10", "starting_structure": "a calculated one from the Alexandria database"}, "values": {"sites": {"Au": {"isomer_shift_mm_per_s": null, "quadrupole_splitting_mm_per_s": 0.54, "Vzz_1e21_V_per_m2": 4.77, "asymmetry": 0.67, "Vzz_axis": "along b"}}}, "ground_state": {"method": "r²SCAN+rVV10", "program": "dft", "energy_above_hull_meV_per_atom": 0, "magnetic_order": "none"}, "notes_on_the_results": {"notes": ["The parameters are for atoms at rest. Velocities are for the γ ray of 77.3 keV. The splitting has the sign of eQVzz, for the ground level's tabulated quadrupole moment Q of +547 mb (Stone, IAEA, INDC(NDS)-0833, 2021).", "At Au the isomer shift comes out as +7.77 mm/s.", "At Au, a coarser mesh of k-points changes the quadrupole splitting by 0.09 mm/s.", "By Löwdin's projections in the DFT code, Au's d orbitals hold 9.44 electrons, and dxy + dx²−y² − (dxz + dyz)/2 − dz² is 0.00, with z along the axis of Vzz. These counts move charge from anions to cations, so they compare only between sites with like neighbours, and to about 0.03 electron. A positive imbalance makes Vzz more positive, but uneven p orbitals, which aren't counted, often outweigh it.", "The isomer shift is against a source in Pt, from the density at the nucleus by a straight line that is fitted to the measured shifts of 12 sites. It misses those by nearly a fifth of their range, so the shift isn't given as a value."]}, "run_times": {"this_property": ["r²SCAN+rVV10 single point with electric field gradients (12 atoms, 576 k-points): 62 s on 16 vCPUs (Intel Xeon).", "r²SCAN+rVV10 single point with electric field gradients on a coarser k-mesh as a check (12 atoms, 294 k-points): 94 s on 4 vCPUs (Intel Xeon).", "r²SCAN+rVV10 single point (12 atoms, 294 k-points): 26 s on 16 vCPUs (AMD EPYC).", "Together these used 30 vCPU-minutes."]}}